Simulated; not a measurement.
{"formula": "TaCrPt6", "space_group": "P4/mmm", "property": "Bader charges", "method": {"name": "r²SCAN, with Bader's analysis of the density", "program": "our DFT code", "known_error": "In our tests on over 100 crystals, our DFT code's and VASP's mean charges of an element differed by 0.01 e in the median, and by about 0.3 e at most, in perchlorates, where our DFT code's match a calculation with all the electrons."}, "notes": ["Sites are numbered by element in the order of the structure's list, and are given only where an element's atoms differ by 0.05 e or more.", "A Bader charge is not an oxidation state: in a salt it's usually smaller, and in an alloy it also counts how the atoms share the space.", "Our own script averages the atoms' charges, and gives any maximum of the density on a bond between two like atoms of a non-metal or metalloid to those atoms.", "Electrons between the atoms, as in an electride, count as an atom's unless the density has a maximum there.", "The values leave out spin–orbit coupling.", "The remaining notes are on the crystal's structure and ground state.", "r²SCAN can give a metal moments that are too large, or that the real one lacks, and can choose the wrong order."], "structure": {"cell": {"a": 3.947, "c": 7.859}, "sites": [["Ta", "1a", 0, 0, 0], ["Cr", "1b", 0, 0, 0.5], ["Pt", "1c", 0.5, 0.5, 0], ["Pt", "1d", 0.5, 0.5, 0.5], ["Pt", "4i", 0, 0.5, 0.2459]], "relaxed_in": "r²SCAN", "starting_structure": "a calculated one from the Alexandria database"}, "values": {"mean_charges_e": {"Ta": 1.88, "Cr": 1.11, "Pt": -0.5}, "charges_of_unlike_sites_e": {"Pt1": -0.54, "Pt2": -0.47, "Pt3": -0.5}, "mean_basin_volumes_Å3": {"Ta": 11.4, "Cr": 10.0, "Pt": 16.8}}, "ground_state": {"method": "r²SCAN", "program": "our DFT code", "energy_above_hull_meV_per_atom": 0, "magnetic_order": "ferromagnetic"}, "run_times": {"this_property": ["Our DFT code, r²SCAN single point with Bader charges (8 atoms, 784 k-points, spin-polarised): 73 s on 4 vCPUs (AMD EPYC)."]}}